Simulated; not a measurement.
{"pair": "B–Si", "atomic_numbers": [5, 14], "series": ["Short-range repulsion between B and another atom", "Short-range repulsion between Si and another atom"], "about": "The energy of two neutral atoms as they're pushed together, over that of the separate atoms in the same method. It sets how an ion scatters and slows in plasma etching, sputtering and implantation. Each value is that of the lowest electronic state found with the nuclei at rest. A real collision can be too fast to stay in that state, and can eject electrons, and in a solid the neighbours change the last few eV.", "method": "All-electron calculations in PySCF, spin-unrestricted, with scalar relativity (spin-free X2C), Gaussian nuclei, density fitting and no spin–orbit coupling. The basis is Dyall's uncontracted all-electron triple-zeta one, to which we added even-tempered diffuse functions, and d and f functions in its gaps. It has no counterpoise correction. Of the functionals, r²SCAN is the main one, and only ωB97M-V has a term for dispersion.", "search": "At each distance r²SCAN searched the spins and the numbers of filled σ, π, δ and φ orbitals, in the like double-zeta basis, with real orbitals and the symmetry C2v. It moved one electron at a time, tried the neighbouring distances' configurations and orbitals, and tried opposite spins on the two atoms. The other methods ranked up to twelve of its configurations within 2 eV of its lowest, in that basis. Its own lowest few and each of theirs were then run in the triple-zeta basis, where each method gives its lowest. They all start from r²SCAN's orbitals, so they can miss a state that it puts higher or lacks, as where Hartree–Fock would part the two spins further, or slide into another of the same symmetry. No solution's stability was tested, so one may be a saddle point, and too high. For each free atom, up to eight within 2 eV were run in every method. A d-block atom was also run from every high-spin filling of its s and d orbitals, and of their hybrids. Under about 100 eV, Hartree–Fock then made a like search of its own for the pair, and gives the lower of its two results. MP2 and CCSD(T) weren't run on that search's states.", "correlated_methods": "CCSD(T) is unrestricted MP2 in the triple-zeta basis, plus the difference between CCSD(T) and MP2 in the double-zeta one, without its highest empty orbitals. For the pair it's the lowest over the configurations that are lowest in r²SCAN, ωB97M-V or MP2. A run with an amplitude over 0.6 has broken down, and isn't counted, for the pair or for an atom. CCSD(T) also needs the same Hartree–Fock determinant in both bases. So under 100 eV it isn't given where a jump in the difference between their MP2 correlation energies suggests otherwise, as at about 0.2% of points. MP2 and CCSD(T) correlate all 19 electrons.", "formulas": "ZBL, Kr–C and Molière aren't calculations of this pair. They're the general screened Coulomb formulas that simulators of sputtering and implantation use, with the last two on Firsov's screening length, as in SDTrimSP's manual (Mutzke et al., report IPP 2019-02).", "numerical_checks": "A sample of 89 pairs was searched again, about twice as widely. Atoms with open d shells are the hardest to search, and there is one such atom in 39 of those pairs, and two in 14. Of the sample's 1845 distances, the second search was over 0.05 eV lower at 5 (at worst by 0.08 eV, for Mg–La at 2.2 Å, or 4% of its energy of 2.11 eV), and the first at 4 (at worst by 0.12 eV, for Br–Zr at 2 Å, or 7.1% of its energy of -1.67 eV). At 24 test geometries of 12 pairs, a much finer grid, exact integrals on the same density, and dropping fewer nearly dependent functions each moved r²SCAN's repulsion by at most 0.004 eV, and at most 0.7%.", "lab_check": "This sort of pair hasn't been checked against measurements, which we have only for pairs of noble gases. Pairs of noble gases missed our check against 26 curves of 14 pairs, which were fitted to the scattering of fast beams between 1954 and 1974, and mostly come from one review (Leonas, Sov. Phys. Usp. 15, 266 (1973)). At the middles of those curves, from 0.4 to 78 eV, r²SCAN's closest approach is off by a mean 5.4% (the mark was 5%, the signed mean is +3.7% and the worst 13%), CCSD(T)'s by 5.4% and the ZBL formula's by 9.7%. In its changes between pairs, of a mean 0.61 Å, r²SCAN is off by 21% (the mark was a third), with the right sign in 219 of the 222 over 0.1 Å.", "doubts": ["Some of these results are doubtful; see the notes after them."], "free_atoms_in_r²SCAN": {"B": {"spin": 1, "highest_filled_level_eV": -4.58}, "Si": {"spin": 2, "highest_filled_level_eV": -4.9}}, "energies_eV": [{"distance_Å": 0.07, "r²SCAN": 9134.2, "LDA": 9130.9, "PBE0": 9134.8, "ωB97M-V": 9136.5, "Hartree–Fock": 9139.4, "MP2": 9135.2, "CCSD(T)": 9136.1, "ZBL": 8848.3, "Kr–C": 9263.4, "Molière": 8811.0}, {"distance_Å": 0.1, "r²SCAN": 5436.3, "LDA": 5432.2, "PBE0": 5436.3, "ωB97M-V": 5437.9, "Hartree–Fock": 5440.5, "MP2": 5436.4, "CCSD(T)": 5437.2, "ZBL": 5226.5, "Kr–C": 5512.7, "Molière": 5256.5}, {"distance_Å": 0.125, "r²SCAN": 3821.7, "LDA": 3817.4, "PBE0": 3821.4, "ωB97M-V": 3822.7, "Hartree–Fock": 3825.1, "MP2": 3821.1, "CCSD(T)": 3821.9, "ZBL": 3668.1, "Kr–C": 3890.3, "Molière": 3717.3}, {"distance_Å": 0.15, "r²SCAN": 2823.3, "LDA": 2818.7, "PBE0": 2823.0, "ωB97M-V": 2824.1, "Hartree–Fock": 2827.0, "MP2": 2823.1, "CCSD(T)": 2823.7, "ZBL": 2700.9, "Kr–C": 2881.9, "Molière": 2757.9}, {"distance_Å": 0.2, "r²SCAN": 1717.0, "LDA": 1712.0, "PBE0": 1716.7, "ωB97M-V": 1717.5, "Hartree–Fock": 1721.7, "MP2": 1717.2, "CCSD(T)": 1717.8, "ZBL": 1606.4, "Kr–C": 1740.3, "Molière": 1669.9}, {"distance_Å": 0.25, "r²SCAN": 1145.8, "LDA": 1141.0, "PBE0": 1146.1, "ωB97M-V": 1146.6, "Hartree–Fock": 1152.2, "MP2": 1147.5, "CCSD(T)": 1148.2, "ZBL": 1034.8, "Kr–C": 1142.6, "Molière": 1102.0}, {"distance_Å": 0.3, "r²SCAN": 794.6, "LDA": 790.4, "PBE0": 794.8, "ωB97M-V": 795.3, "Hartree–Fock": 800.3, "MP2": 796.1, "CCSD(T)": 796.7, "ZBL": 702.7, "Kr–C": 792.3, "Molière": 771.7}, {"distance_Å": 0.35, "r²SCAN": 561.7, "LDA": 558.1, "PBE0": 561.8, "ωB97M-V": 562.3, "Hartree–Fock": 566.2, "MP2": 562.6, "CCSD(T)": 563.2, "ZBL": 495.7, "Kr–C": 570.9, "Molière": 564.5}, {"distance_Å": 0.4, "r²SCAN": 403.1, "LDA": 400.1, "PBE0": 403.2, "ωB97M-V": 403.6, "Hartree–Fock": 406.8, "MP2": 403.5, "CCSD(T)": 404.1, "ZBL": 360.3, "Kr–C": 423.2, "Molière": 426.8}, {"distance_Å": 0.45, "r²SCAN": 293.9, "LDA": 291.2, "PBE0": 294.0, "ωB97M-V": 294.3, "Hartree–Fock": 297.1, "MP2": 294.1, "CCSD(T)": 294.6, "ZBL": 268.1, "Kr–C": 320.8, "Molière": 331.1}, {"distance_Å": 0.5, "r²SCAN": 217.9, "LDA": 215.3, "PBE0": 218.0, "ωB97M-V": 218.2, "Hartree–Fock": 220.8, "MP2": 218.0, "CCSD(T)": 218.5, "ZBL": 203.6, "Kr–C": 247.5, "Molière": 262.1}, {"distance_Å": 0.6, "r²SCAN": 126.1, "LDA": 123.9, "PBE0": 126.3, "ωB97M-V": 126.4, "Hartree–Fock": 128.8, "MP2": 126.3, "CCSD(T)": 126.8, "ZBL": 123.1, "Kr–C": 153.7, "Molière": 171.7}, {"distance_Å": 0.7, "r²SCAN": 78.13, "LDA": 76.12, "PBE0": 78.25, "ωB97M-V": 78.35, "Hartree–Fock": 80.67, "MP2": 78.32, "CCSD(T)": 78.78, "ZBL": 78.23, "Kr–C": 99.75, "Molière": 117.3}, {"distance_Å": 0.8, "r²SCAN": 51.04, "LDA": 49.31, "PBE0": 51.15, "ωB97M-V": 51.19, "Hartree–Fock": 53.46, "MP2": 51.27, "CCSD(T)": 51.69, "ZBL": 51.62, "Kr–C": 67.0, "Molière": 82.4}, {"distance_Å": 0.9, "r²SCAN": 34.2, "LDA": 32.75, "PBE0": 34.32, "ωB97M-V": 34.32, "Hartree–Fock": 36.51, "MP2": 34.45, "CCSD(T)": 34.82, "ZBL": 35.08, "Kr–C": 46.27, "Molière": 59.05}, {"distance_Å": 1.0, "r²SCAN": 22.72, "LDA": 21.44, "PBE0": 22.82, "ωB97M-V": 22.82, "Hartree–Fock": 24.93, "MP2": 22.94, "CCSD(T)": 23.28, "ZBL": 24.39, "Kr–C": 32.69, "Molière": 42.93}, {"distance_Å": 1.1, "r²SCAN": 14.5, "LDA": 13.32, "PBE0": 14.58, "ωB97M-V": 14.6, "Hartree–Fock": 16.63, "MP2": 14.7, "CCSD(T)": 15.01, "ZBL": 17.29, "Kr–C": 23.54, "Molière": 31.56}, {"distance_Å": 1.2, "r²SCAN": 8.639, "LDA": 7.544, "PBE0": 8.722, "ωB97M-V": 8.822, "Hartree–Fock": 10.72, "MP2": 8.887, "CCSD(T)": 9.058, "ZBL": 12.45, "Kr–C": 17.22, "Molière": 23.42}, {"distance_Å": 1.3, "r²SCAN": 4.037, "LDA": 3.064, "PBE0": 4.176, "ωB97M-V": 4.329, "Hartree–Fock": 6.066, "MP2": 4.637, "CCSD(T)": 4.528, "ZBL": 9.089, "Kr–C": 12.76, "Molière": 17.5}, {"distance_Å": 1.4, "r²SCAN": 1.0, "LDA": 0.112, "PBE0": 1.177, "ωB97M-V": 1.361, "Hartree–Fock": 2.511, "MP2": 1.596, "CCSD(T)": 1.532, "ZBL": 6.717, "Kr–C": 9.559, "Molière": 13.16}, {"distance_Å": 1.5, "r²SCAN": -0.943, "LDA": -1.73, "PBE0": -0.828, "ωB97M-V": -0.688, "Hartree–Fock": 0.161, "MP2": -0.686, "CCSD(T)": -0.441, "ZBL": 5.018, "Kr–C": 7.227, "Molière": 9.943}, {"distance_Å": 1.6, "r²SCAN": -2.381, "LDA": -2.966, "PBE0": -2.25, "ωB97M-V": -2.097, "Hartree–Fock": -1.255, "MP2": -2.073, "CCSD(T)": -1.852, "ZBL": 3.787, "Kr–C": 5.506, "Molière": 7.549}], "closest_approach": {"about": "The turning point of a head-on collision with that energy in the centre-of-mass frame, by interpolating each method's energies.", "values": [{"energy_eV": 1, "distance_Å": {"r²SCAN": 1.4, "LDA": 1.365, "PBE0": 1.407, "ωB97M-V": 1.415, "Hartree–Fock": 1.459, "MP2": 1.423, "CCSD(T)": 1.423, "ZBL": 2.122, "Kr–C": 2.275, "Molière": 2.372}, "formulas'_errors_in_%_of_r²SCAN's_distance": {"ZBL": 51.6, "Kr–C": 62.5, "Molière": 69.4}, "of_the_methods_but_Hartree–Fock": {"spread_in_%_of_r²SCAN's_distance": 4.2, "against_ZBL": "all stop the atoms closer together"}}, {"energy_eV": 3, "distance_Å": {"r²SCAN": 1.33, "LDA": 1.302, "PBE0": 1.335, "ωB97M-V": 1.34, "Hartree–Fock": 1.384, "MP2": 1.35, "CCSD(T)": 1.346, "ZBL": 1.685, "Kr–C": 1.832, "Molière": 1.945}, "formulas'_errors_in_%_of_r²SCAN's_distance": {"ZBL": 26.8, "Kr–C": 37.8, "Molière": 46.3}, "of_the_methods_but_Hartree–Fock": {"spread_in_%_of_r²SCAN's_distance": 3.6, "against_ZBL": "all stop the atoms closer together"}}, {"energy_eV": 10, "distance_Å": {"r²SCAN": 1.174, "LDA": 1.154, "PBE0": 1.176, "ωB97M-V": 1.177, "Hartree–Fock": 1.214, "MP2": 1.178, "CCSD(T)": 1.182, "ZBL": 1.269, "Kr–C": 1.384, "Molière": 1.498}, "formulas'_errors_in_%_of_r²SCAN's_distance": {"ZBL": 8.1, "Kr–C": 17.9, "Molière": 27.5}, "of_the_methods_but_Hartree–Fock": {"spread_in_%_of_r²SCAN's_distance": 2.4, "against_ZBL": "all stop the atoms closer together"}}, {"energy_eV": 30, "distance_Å": {"r²SCAN": 0.933, "LDA": 0.921, "PBE0": 0.933, "ωB97M-V": 0.933, "Hartree–Fock": 0.952, "MP2": 0.935, "CCSD(T)": 0.938, "ZBL": 0.942, "Kr–C": 1.026, "Molière": 1.117}, "formulas'_errors_in_%_of_r²SCAN's_distance": {"ZBL": 1.0, "Kr–C": 10.0, "Molière": 19.8}, "of_the_methods_but_Hartree–Fock": {"spread_in_%_of_r²SCAN's_distance": 1.8, "against_ZBL": "all stop the atoms closer together"}}, {"energy_eV": 100, "distance_Å": {"r²SCAN": 0.647, "LDA": 0.643, "PBE0": 0.647, "ωB97M-V": 0.647, "Hartree–Fock": 0.652, "MP2": 0.647, "CCSD(T)": 0.648, "ZBL": 0.645, "Kr–C": 0.699, "Molière": 0.744}, "formulas'_errors_in_%_of_r²SCAN's_distance": {"ZBL": -0.3, "Kr–C": 8.1, "Molière": 15.1}, "of_the_methods_but_Hartree–Fock": {"spread_in_%_of_r²SCAN's_distance": 0.9, "against_ZBL": "they disagree on the sign"}}, {"energy_eV": 300, "distance_Å": {"r²SCAN": 0.4467, "LDA": 0.4452, "PBE0": 0.4467, "ωB97M-V": 0.4469, "Hartree–Fock": 0.4484, "MP2": 0.4468, "CCSD(T)": 0.4471, "ZBL": 0.4306, "Kr–C": 0.4626, "Molière": 0.4707}, "formulas'_errors_in_%_of_r²SCAN's_distance": {"ZBL": -3.6, "Kr–C": 3.6, "Molière": 5.4}, "of_the_methods_but_Hartree–Fock": {"spread_in_%_of_r²SCAN's_distance": 0.4, "against_ZBL": "all stop the atoms farther apart"}}, {"energy_eV": 1000, "distance_Å": {"r²SCAN": 0.2682, "LDA": 0.2675, "PBE0": 0.2682, "ωB97M-V": 0.2683, "Hartree–Fock": 0.269, "MP2": 0.2684, "CCSD(T)": 0.2685, "ZBL": 0.2542, "Kr–C": 0.2675, "Molière": 0.2629}, "formulas'_errors_in_%_of_r²SCAN's_distance": {"ZBL": -5.2, "Kr–C": -0.2, "Molière": -1.9}, "of_the_methods_but_Hartree–Fock": {"spread_in_%_of_r²SCAN's_distance": 0.4, "against_ZBL": "all stop the atoms farther apart"}}, {"energy_eV": 3000, "distance_Å": {"r²SCAN": 0.1447, "LDA": 0.1446, "PBE0": 0.1447, "ωB97M-V": 0.1447, "Hartree–Fock": 0.1448, "MP2": 0.1447, "CCSD(T)": 0.1447, "ZBL": 0.1411, "Kr–C": 0.1465, "Molière": 0.1426}, "formulas'_errors_in_%_of_r²SCAN's_distance": {"ZBL": -2.5, "Kr–C": 1.2, "Molière": -1.4}, "of_the_methods_but_Hartree–Fock": {"spread_in_%_of_r²SCAN's_distance": 0.1, "against_ZBL": "all stop the atoms farther apart"}}]}, "momentum_transfer_cross_section": {"about": "The classical scattering integral of 1 − cos θ over the impact area, at that energy in the centre-of-mass frame, by our own quadrature. A calculated curve counts only where it's positive, so the pair's attraction is left out. The nuclear stopping is the energy that the moving atom loses to one at rest, integrated over the impact area, and so is that area times half its loss in a head-on collision. It's for the elements' mean masses, and leaves out electronic stopping.", "values": [{"energy_eV": 100, "area_Å²": {"r²SCAN": 1.72, "LDA": 1.69, "PBE0": 1.72, "ωB97M-V": 1.72, "Hartree–Fock": 1.76, "MP2": 1.72, "CCSD(T)": 1.73, "ZBL": 1.69, "Kr–C": 1.99, "Molière": 2.32}, "formulas'_errors_in_%_of_r²SCAN's_area": {"ZBL": -1.8, "Kr–C": 16.1, "Molière": 35.3}, "nuclear_stopping": {"B on Si": {"energy_in_the_laboratory_eV": 138, "eV_Å²": {"r²SCAN": 95.5, "ZBL": 93.8}}, "Si on B": {"energy_in_the_laboratory_eV": 360, "eV_Å²": {"r²SCAN": 248.0, "ZBL": 244.0}}}}, {"energy_eV": 300, "area_Å²": {"r²SCAN": 0.833, "LDA": 0.825, "PBE0": 0.833, "ωB97M-V": 0.834, "Hartree–Fock": 0.842, "MP2": 0.833, "CCSD(T)": 0.835, "ZBL": 0.794, "Kr–C": 0.927, "Molière": 1.01}, "formulas'_errors_in_%_of_r²SCAN's_area": {"ZBL": -4.7, "Kr–C": 11.3, "Molière": 20.9}, "nuclear_stopping": {"B on Si": {"energy_in_the_laboratory_eV": 415, "eV_Å²": {"r²SCAN": 139.0, "ZBL": 132.0}}, "Si on B": {"energy_in_the_laboratory_eV": 1079, "eV_Å²": {"r²SCAN": 361.0, "ZBL": 344.0}}}}, {"energy_eV": 1000, "area_Å²": {"r²SCAN": 0.335, "LDA": 0.333, "PBE0": 0.335, "ωB97M-V": 0.335, "Hartree–Fock": 0.337, "MP2": 0.335, "CCSD(T)": 0.335, "ZBL": 0.302, "Kr–C": 0.341, "Molière": 0.341}, "formulas'_errors_in_%_of_r²SCAN's_area": {"ZBL": -9.9, "Kr–C": 2.0, "Molière": 1.7}, "nuclear_stopping": {"B on Si": {"energy_in_the_laboratory_eV": 1385, "eV_Å²": {"r²SCAN": 186.0, "ZBL": 168.0}}, "Si on B": {"energy_in_the_laboratory_eV": 3598, "eV_Å²": {"r²SCAN": 483.0, "ZBL": 436.0}}}}, {"energy_eV": 3000, "area_Å²": {"r²SCAN": 0.113, "LDA": 0.113, "PBE0": 0.113, "ωB97M-V": 0.114, "Hartree–Fock": 0.114, "MP2": 0.114, "CCSD(T)": 0.114, "ZBL": 0.105, "Kr–C": 0.115, "Molière": 0.11}, "formulas'_errors_in_%_of_r²SCAN's_area": {"ZBL": -7.6, "Kr–C": 1.2, "Molière": -2.8}, "nuclear_stopping": {"B on Si": {"energy_in_the_laboratory_eV": 4155, "eV_Å²": {"r²SCAN": 189.0, "ZBL": 175.0}}, "Si on B": {"energy_in_the_laboratory_eV": 10794, "eV_Å²": {"r²SCAN": 492.0, "ZBL": 454.0}}}}]}, "electronic_states": {"about": "In r²SCAN. The screening is the energy as a share of the bare nuclei's repulsion. The spin is the excess of electrons with one spin over those with the other, or 2S. Where S² is well over S(S + 1), the determinant mixes several spin states, and its spin needn't be the true ground state's. Other methods' spins are given where their lowest configuration's differs. A dipole is positive if the second atom's end is. The next configuration's energy is over the lowest's, and is given only where one that was run lies within 1 eV. It has to differ in its numbers of σ, π, δ or φ electrons, or of doubly filled orbitals.", "values": [{"distance_Å": 0.07, "screening": 0.634, "electrons": "11 σ, 8 π", "spin": 1, "S²": 0.75, "highest_filled_level_eV": -2.24, "dipole_D": 4.45, "starts_tried": 7}, {"distance_Å": 0.1, "screening": 0.539, "electrons": "11 σ, 8 π", "spin": 1, "S²": 0.75, "highest_filled_level_eV": -2.2, "dipole_D": 5.58, "starts_tried": 8}, {"distance_Å": 0.125, "screening": 0.474, "electrons": "11 σ, 8 π", "spin": 1, "S²": 0.75, "highest_filled_level_eV": -2.15, "dipole_D": 5.6, "starts_tried": 8}, {"distance_Å": 0.15, "screening": 0.42, "electrons": "11 σ, 8 π", "spin": 1, "S²": 0.75, "highest_filled_level_eV": -1.87, "dipole_D": 2.45, "starts_tried": 7}, {"distance_Å": 0.2, "screening": 0.341, "electrons": "11 σ, 8 π", "spin": 1, "S²": 0.75, "highest_filled_level_eV": -6.71, "dipole_D": -1.49, "starts_tried": 6}, {"distance_Å": 0.25, "screening": 0.284, "electrons": "11 σ, 8 π", "spin": 1, "S²": 0.77, "highest_filled_level_eV": -7.75, "dipole_D": -0.04, "next_configuration_eV": 0.16, "starts_tried": 6}, {"distance_Å": 0.3, "screening": 0.236, "electrons": "11 σ, 8 π", "spin": 1, "S²": 0.78, "highest_filled_level_eV": -7.36, "dipole_D": 0.3, "next_configuration_eV": 0.16, "starts_tried": 6}, {"distance_Å": 0.35, "screening": 0.195, "electrons": "11 σ, 8 π", "spin": 1, "S²": 0.78, "highest_filled_level_eV": -7.32, "dipole_D": 0.73, "next_configuration_eV": 0.51, "starts_tried": 6}, {"distance_Å": 0.4, "screening": 0.16, "electrons": "11 σ, 8 π", "spin": 1, "S²": 0.77, "highest_filled_level_eV": -7.4, "dipole_D": 1.1, "starts_tried": 6}, {"distance_Å": 0.45, "screening": 0.131, "electrons": "11 σ, 8 π", "spin": 1, "S²": 0.76, "highest_filled_level_eV": -7.55, "dipole_D": 1.34, "starts_tried": 6}, {"distance_Å": 0.5, "screening": 0.108, "electrons": "11 σ, 8 π", "spin": 1, "S²": 0.76, "highest_filled_level_eV": -7.76, "dipole_D": 1.48, "starts_tried": 6}, {"distance_Å": 0.6, "screening": 0.0751, "electrons": "11 σ, 8 π", "spin": 1, "S²": 0.76, "highest_filled_level_eV": -7.53, "dipole_D": 1.58, "starts_tried": 6}, {"distance_Å": 0.7, "screening": 0.0543, "electrons": "11 σ, 8 π", "spin": 1, "S²": 0.76, "highest_filled_level_eV": -7.21, "dipole_D": 1.61, "starts_tried": 6}, {"distance_Å": 0.8, "screening": 0.0405, "electrons": "11 σ, 8 π", "spin": 1, "S²": 0.76, "highest_filled_level_eV": -7.12, "dipole_D": 1.63, "starts_tried": 6}, {"distance_Å": 0.9, "screening": 0.0305, "electrons": "11 σ, 8 π", "spin": 1, "S²": 0.76, "highest_filled_level_eV": -7.17, "dipole_D": 1.61, "starts_tried": 6}, {"distance_Å": 1.0, "screening": 0.0225, "electrons": "11 σ, 8 π", "spin": 1, "S²": 0.76, "highest_filled_level_eV": -7.19, "dipole_D": 1.48, "starts_tried": 6}, {"distance_Å": 1.1, "screening": 0.0158, "electrons": "11 σ, 8 π", "spin": 1, "S²": 0.76, "highest_filled_level_eV": -6.65, "dipole_D": 1.24, "next_configuration_eV": 0.7, "starts_tried": 8}, {"distance_Å": 1.2, "screening": 0.0103, "electrons": "12 σ, 7 π", "spin": 1, "S²": 0.95, "highest_filled_level_eV": -6.59, "dipole_D": 0.23, "next_configuration_eV": 0.06, "starts_tried": 11}, {"distance_Å": 1.3, "screening": 0.00521, "electrons": "12 σ, 7 π", "spin": 1, "S²": 1.05, "highest_filled_level_eV": -6.23, "dipole_D": 0.26, "next_configuration_eV": 0.76, "starts_tried": 12}, {"distance_Å": 1.4, "screening": 0.00139, "electrons": "12 σ, 7 π", "spin": 1, "S²": 1.09, "highest_filled_level_eV": -5.9, "dipole_D": 0.29, "spin_in_other_methods": {"Hartree–Fock": 3, "MP2": 3}, "next_configuration_eV": 0.4, "starts_tried": 12}, {"distance_Å": 1.5, "screening": -0.0014, "electrons": "13 σ, 6 π", "spin": 3, "S²": 3.76, "highest_filled_level_eV": -5.58, "dipole_D": 0.01, "spin_in_other_methods": {"LDA": 1}, "next_configuration_eV": 0.05, "starts_tried": 13}, {"distance_Å": 1.6, "screening": -0.00378, "electrons": "13 σ, 6 π", "spin": 3, "S²": 3.76, "highest_filled_level_eV": -5.67, "dipole_D": 0.1, "next_configuration_eV": 0.5, "starts_tried": 13}]}, "convergence_with_the_basis": [{"distance_Å": 0.15, "r²SCAN_eV": {"double_zeta": 2829.2, "triple_zeta": 2823.3, "quadruple_zeta": 2822.9}, "triple_over_quadruple_in_%": 0.0}, {"distance_Å": 0.45, "r²SCAN_eV": {"double_zeta": 295.0, "triple_zeta": 293.9, "quadruple_zeta": 293.8}, "triple_over_quadruple_in_%": 0.0}, {"distance_Å": 0.9, "r²SCAN_eV": {"double_zeta": 34.75, "triple_zeta": 34.2, "quadruple_zeta": 34.18}, "triple_over_quadruple_in_%": 0.1}, {"distance_Å": 1.3, "r²SCAN_eV": {"double_zeta": 4.215, "triple_zeta": 4.037, "quadruple_zeta": 4.027}, "triple_over_quadruple_in_%": 0.2}], "against_VASP": {"about": "How close VASP's PAW files can come. These are other runs than those above: r²SCAN without spin and with Fermi smearing of 0.3 eV, for the pair and its atoms, so that both codes treat spin and occupations alike. The values are free energies. VASP had its PBE-made files, a cubic box of 11 Å and the stated cutoff. Its error is against PySCF with all electrons, and includes those of its frozen cores, its overlapping spheres, its cutoff and its box, and that of PySCF's basis. The box's reached 3.5% in tests with Cs, at 3 eV. VASP's error is given as a percentage only where the all-electron repulsion is over 3 eV. A null is a run that didn't converge or finish, as VASP's may not where its spheres overlap far.", "values": [{"distance_Å": 0.5, "all_electrons_eV": 218.1, "VASP_eV": {"B and Si at 400 eV": 146.6, "B_h_GW and Si_sv_GW at 900 eV": null}, "error_in_%": {"B and Si at 400 eV": -32.8}}, {"distance_Å": 0.6, "all_electrons_eV": 126.3, "VASP_eV": {"B and Si at 400 eV": 101.2, "B_h_GW and Si_sv_GW at 900 eV": null}, "error_in_%": {"B and Si at 400 eV": -19.8}}, {"distance_Å": 0.7, "all_electrons_eV": 78.23, "VASP_eV": {"B and Si at 400 eV": 71.09, "B_h_GW and Si_sv_GW at 900 eV": 67.66}, "error_in_%": {"B and Si at 400 eV": -9.1, "B_h_GW and Si_sv_GW at 900 eV": -13.5}}, {"distance_Å": 0.8, "all_electrons_eV": 51.1, "VASP_eV": {"B and Si at 400 eV": 49.97, "B_h_GW and Si_sv_GW at 900 eV": 49.95}, "error_in_%": {"B and Si at 400 eV": -2.2, "B_h_GW and Si_sv_GW at 900 eV": -2.3}}, {"distance_Å": 0.9, "all_electrons_eV": 34.26, "VASP_eV": {"B and Si at 400 eV": 34.56, "B_h_GW and Si_sv_GW at 900 eV": 34.46}, "error_in_%": {"B and Si at 400 eV": 0.9, "B_h_GW and Si_sv_GW at 900 eV": 0.6}}, {"distance_Å": 1.0, "all_electrons_eV": 22.74, "VASP_eV": {"B and Si at 400 eV": 23.06, "B_h_GW and Si_sv_GW at 900 eV": 22.91}, "error_in_%": {"B and Si at 400 eV": 1.4, "B_h_GW and Si_sv_GW at 900 eV": 0.7}}, {"distance_Å": 1.1, "all_electrons_eV": 14.37, "VASP_eV": {"B and Si at 400 eV": 14.48, "B_h_GW and Si_sv_GW at 900 eV": 14.44}, "error_in_%": {"B and Si at 400 eV": 0.8, "B_h_GW and Si_sv_GW at 900 eV": 0.5}}, {"distance_Å": 1.2, "all_electrons_eV": 8.206, "VASP_eV": {"B and Si at 400 eV": 8.187, "B_h_GW and Si_sv_GW at 900 eV": 8.234}, "error_in_%": {"B and Si at 400 eV": -0.2, "B_h_GW and Si_sv_GW at 900 eV": 0.4}}, {"distance_Å": 1.3, "all_electrons_eV": 3.792, "VASP_eV": {"B and Si at 400 eV": 3.741, "B_h_GW and Si_sv_GW at 900 eV": 3.805}, "error_in_%": {"B and Si at 400 eV": -1.3, "B_h_GW and Si_sv_GW at 900 eV": 0.4}}, {"distance_Å": 1.4, "all_electrons_eV": 0.79, "VASP_eV": {"B and Si at 400 eV": 0.752, "B_h_GW and Si_sv_GW at 900 eV": 0.795}}, {"distance_Å": 1.5, "all_electrons_eV": -1.132, "VASP_eV": {"B and Si at 400 eV": -1.153, "B_h_GW and Si_sv_GW at 900 eV": -1.13}}, {"distance_Å": 1.6, "all_electrons_eV": -2.295, "VASP_eV": {"B and Si at 400 eV": -2.307, "B_h_GW and Si_sv_GW at 900 eV": -2.294}}]}, "notes_on_the_results": {"doubts": ["At 1.4 Å a coupled-cluster amplitude is over 0.25, so one determinant describes the pair poorly, and MP2 and CCSD(T) are less sure there."]}, "run_times": ["a free atom's levels in PySCF, in r²SCAN and then Hartree–Fock, to choose its frozen core, 2 runs (1 atoms): 2 s each on 16 vCPUs (AMD EPYC).", "all-electron runs of a free atom in PySCF: a search of its configurations in r²SCAN, and then LDA, PBE0, ωB97M-V, Hartree–Fock, MP2 and CCSD(T), 2 runs (1 atoms): 6 to 12 s each on 16 vCPUs (AMD EPYC).", "all-electron runs of the pair at each distance in PySCF: a search of its configurations in r²SCAN, and then LDA, PBE0, ωB97M-V, Hartree–Fock, MP2 and CCSD(T) (2 atoms): 1,417 s on 16 vCPUs (AMD EPYC).", "a search of the pair's configurations, in all-electron Hartree–Fock in PySCF (2 atoms): 55 s on 16 vCPUs (AMD EPYC).", "all-electron r²SCAN single points without spin in PySCF, of the pair and its atoms (2 atoms): 26 s on 16 vCPUs (AMD EPYC)."]}